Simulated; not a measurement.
{"formula": "Ba2PdIn4Ga3", "space_group": "P-4m2", "property": "plasma frequency and Fermi velocity", "method": {"name": "r²SCAN", "program": "The DFT code and BoltzTraP2 26.3.1", "known_error": "In our tests on 28 metals, its plasma frequencies missed the measured ones by 13% in the median and were mostly too high, most of all in the magnets Fe and FeSn, at 1.7 and 2.6 times the measured."}, "notes": ["BoltzTraP2 interpolated the bands from 1350 irreducible k-points. The sums over the Fermi surface are at 300 K, without spin–orbit coupling. The plasma frequency is Drude's, unscreened. All electrons are taken to have one mean free path λ, which isn't calculated. Correlations that make electrons heavier are left out."], "structure": {"cell": {"a": 4.779, "c": 11.317}, "sites": [["Ba", "2g", 0, 0.5, 0.2423], ["Pd", "1a", 0, 0, 0], ["In", "1c", 0.5, 0.5, 0.5], ["In", "1d", 0, 0, 0.5], ["In", "2g", 0, 0.5, 0.8824], ["Ga", "1b", 0.5, 0.5, 0], ["Ga", "2g", 0, 0.5, 0.6385]], "relaxed_in": "r²SCAN", "starting_structure": "a calculated one from the Alexandria database"}, "values": {"plasma_frequency_eV": 3.93, "rms_fermi_velocity_1e5_m_per_s": 5.35, "resistivity_times_mean_free_path_1e-16_ohm_m2": 20.2, "lowest_plasma_frequency_eV": 3.08, "highest_plasma_frequency_eV": 4.29, "resistivity_times_mean_free_path_along_best_axis_1e-16_ohm_m2": 16.9, "resistivity_times_mean_free_path_along_worst_axis_1e-16_ohm_m2": 33.1}, "ground_state": {"method": "r²SCAN", "program": "dft", "energy_above_hull_meV_per_atom": 57, "magnetic_order": "none"}, "notes_on_the_results": {"notes": ["The plasma frequency is 4.29 eV in the ab plane and 3.08 along c, with a root mean square of 3.93. On their own k-mesh, these sums have 0.53 states per eV and atom at the Fermi level.", "The resistivity times λ is 16.9 × 10⁻¹⁶ Ω m² in the ab plane and 33.1 along c, with a harmonic mean of 20.2."]}, "run_times": {"this_property": ["r²SCAN single point with band energies (10 atoms, 192 k-points, bands at 40 k-points): 28 s on 4 vCPUs (AMD EPYC).", "r²SCAN single point with band energies, 8 runs (10 atoms, 192 k-points): from 14 s (bands at 92 k-points) to 89 s (bands at 1,350 k-points) on 16 vCPUs, summing to 5.2 min.", "BoltzTraP2, band interpolation and Boltzmann transport, 5 runs (10 atoms, 4 bands): from 3 s (40 irreducible k-points) to 16 s (1,350 irreducible k-points) on 4 vCPUs (AMD EPYC), summing to 33 s.", "Together these used 86 vCPU-minutes."]}}